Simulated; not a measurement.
{"title": "On YF₃(010), one Y atom takes 1 py", "sort": "ligand addition", "process": "A model of a step in thermal atomic layer etching. Materials and reagents are varied systematically, so this pair needn't be a known or workable etch.", "surface": "YF₃(010). The reacting atom is one of the top Y atoms, chosen for its low coordination. It starts with 8 F as neighbours, of which no F is terminal.", "notation": "Each energy is that of its equation's right side less the left, so it's negative where energy is released. What isn't in square brackets is a gas. py is pyridine.", "series": [{"series": "On fluorides and fluorinated surfaces, a metal atom takes 1 py", "what_changes": "the surface", "here": "YF₃(010)"}, {"series": "On YF₃(010), one Y atom takes 1 of a neutral base", "what_changes": "the ligand", "here": "py"}, {"series": "On YF₃(010), one Y atom takes one py after another", "what_changes": "their number", "here": 1}], "method": {"slab": "The slab was cut from the crystal, at r²SCAN+rVV10's lattice, as a stoichiometric and nonpolar one whose ending the learned potential PET-MAD chose. Both its sides were relaxed in r²SCAN+rVV10 before its lowest atoms were held. For this record DFT relaxed all but the 36 held atoms of the slab's 144 (Y₃₆F₁₀₈), in a periodic cell of 13.02 by 13.46 Å at 71° (1.66 nm²) that is 30 Å high.", "dft": "Plane-wave PAW DFT in our DFT code, with a cutoff of 570 eV (around which the plane waves fade out), the Γ point alone, Gaussian smearing of 0.02 eV and a dipole correction. Each gas is one molecule in a box, at the same cutoff. Structures were converged on r²SCAN+rVV10's own forces, to 0.03 eV/Å unless a doubt says otherwise, by our optimiser, in which a learned potential only chooses the next point. Each energy is then a single point with a search for lower electronic states, magnetic ones included. The values in HSE06-D3(BJ), rev-vdW-DF2, RPBE and ωB97M-V are such single points on r²SCAN+rVV10's structures, and not those methods' own minima or saddles. RPBE has no dispersion term, so can put a state that dispersion binds, as it does a large adsorbed molecule, far too high.", "search": "Each changed surface was searched with the potential PET-MAD-S 1.6, learned from r²SCAN without spin, with D3(BJ) added, in 144 to 480 relaxations from random starts, short hot dynamics, ligands placed anew and hops of anions. Only forms in which every ligand is whole and bonded to the reacting atom, and no other metal atom has moved by over 1.6 Å, were counted. Those counts include a deeper search, from new starts and with more moves of anions, for the surface without its Y atom and 3 F. The vacancy was also searched without the limit on moves, which gained 0.1 eV at most. Molecules' shapes and spins were searched with the learned potential OrbMol-v2. DFT relaxed the lowest one or few of each, and its own lowest is given. A lower form may exist.", "crystal": "The bulk crystal is YF₃ in the space group Pnma, relaxed in r²SCAN+rVV10, with a 4×3×5 mesh of k-points."}, "known_errors": ["This sort of step hasn't been checked against measurements on surfaces.", "A search with twice the effort and another seed led DFT to a form of one of the changed surfaces over 0.1 eV lower in 11 of 46 repeated cases (by up to 1.33 eV). Those repeats were made without any deeper search. On halides, slabs with 1.5 to 2.1 times the atoms changed 12 cases' energies by 0.076 eV on average (2.1% of their mean size), and by at most 0.22. VASP, on the same structures and where it found the same total moments, changed 26 cases' energies by 0.035 eV on average (1.3% of their mean size), and by at most 0.18. A finer k-mesh changed 24 cases' energies by 0.007 eV on average (0.2% of their mean size), and by at most 0.08.", "With two or more ligands on the atom, one search alone can miss a far lower form. ", "Molecules and crystals passed our check of the changes between like cases, against measured or tabulated enthalpies, which include the vibrations that these energies lack. r²SCAN+rVV10's mean errors, with their shares of the enthalpies' mean size, were 0.17 eV (5%) for 19 sublimations of halides, 0.10 eV (9%) for 13 gaseous dimers and adducts, 0.31 eV (33%) for 9 gas reactions that each exchange two to four F for Cl (half of it from InF₃ alone) and 0.33 eV (35%) for 4 reactions that form gaseous acetylacetonates. In the first two groups its values mostly lie above the enthalpies. On r²SCAN+rVV10's structures the four shares were 4, 8, 50 and 52% in HSE06-D3(BJ); 11, 10, 39 and 46% in rev-vdW-DF2; 43, 42, 41 and 53% in RPBE; 4, 5, 35 and 24% in ωB97M-V.", "Energies are electronic ones, extrapolated to no smearing, with no zero-point, thermal or entropy terms and no spin–orbit coupling. They hold for this slab and coverage, and the slab's size wasn't varied for this case.", "These are differences between minima. No barrier was calculated, nor any decomposition of the ligands, and each gas is the one written molecule, though some would condense or form larger ones."], "values": [{"quantity": "energy to take up the last ligand", "definition": "[the starting surface] + pyridine → [the surface with 1 py on its Y atom]", "eV": {"r²SCAN+rVV10": -1.16, "HSE06-D3(BJ)": -1.12, "rev-vdW-DF2": -1.0, "RPBE": -0.18, "ωB97M-V": -1.15}, "agreement": "The 4 methods with dispersion agree on the sign, and span 0.16 eV, or 14% of r²SCAN+rVV10's value. RPBE, without dispersion, has the same sign as r²SCAN+rVV10."}, {"quantity": "energy for the atom to leave with its ligands", "definition": "[the surface with 1 py on its Y atom] → [the surface without its Y atom and 3 F] + YF₃(py)", "eV": {"r²SCAN+rVV10": 6.24, "HSE06-D3(BJ)": 5.63, "rev-vdW-DF2": 5.17, "RPBE": 2.52, "ωB97M-V": 6.35}, "agreement": "The 4 methods with dispersion agree on the sign, and span 1.18 eV, or 19% of r²SCAN+rVV10's value. RPBE, without dispersion, has the same sign as r²SCAN+rVV10."}, {"quantity": "energy for the atom to leave as its plain halide", "definition": "[the starting surface] → [the surface without its Y atom and 3 F] + YF₃", "eV": {"r²SCAN+rVV10": 6.57, "HSE06-D3(BJ)": 5.97, "rev-vdW-DF2": 5.6, "RPBE": 3.51, "ωB97M-V": 6.66}, "agreement": "The 4 methods with dispersion agree on the sign, and span 1.06 eV, or 16% of r²SCAN+rVV10's value. RPBE, without dispersion, has the same sign as r²SCAN+rVV10."}, {"quantity": "energy of the whole removal from this site", "definition": "[the starting surface] + pyridine → [the surface without its Y atom and 3 F] + YF₃(py)", "eV": {"r²SCAN+rVV10": 5.09, "HSE06-D3(BJ)": 4.51, "rev-vdW-DF2": 4.17, "RPBE": 2.34, "ωB97M-V": 5.2}, "agreement": "The 4 methods with dispersion agree on the sign, and span 1.03 eV, or 20% of r²SCAN+rVV10's value. RPBE, without dispersion, has the same sign as r²SCAN+rVV10."}, {"quantity": "energy of the whole removal from the bulk crystal", "definition": "[one Y atom's share of the bulk crystal] + pyridine → YF₃(py)", "eV": {"r²SCAN+rVV10": 3.34, "HSE06-D3(BJ)": 3.04, "rev-vdW-DF2": 2.69, "RPBE": 1.45, "ωB97M-V": 3.36}, "agreement": "The 4 methods with dispersion agree on the sign, and span 0.67 eV, or 20% of r²SCAN+rVV10's value. RPBE, without dispersion, has the same sign as r²SCAN+rVV10."}], "states": {"about": "All of these are r²SCAN+rVV10's, unless a key names another method. An atom's number is its place in the cell, and a bonded neighbour is any atom within about 1.3 times the sum of the covalent radii. A slab's gap and edges are those of the whole thin slab at its k-points, surface states and underside included, so they aren't the material's own. Where a molecule has no bound empty level, its LUMO is a state of its box. The dipole is the whole cell's, and is positive where its positive end is on top. Numbers differ from state to state. Positions are those of the reacting atom, its ligands and their bonded neighbours, or of the atoms around a vacancy, with the vacuum along +z.", "each": [{"state": "the starting surface", "formula": "Y₃₆F₁₀₈", "bonded_neighbours_Å": {"Y27": "8 F at 2.22 to 2.46"}, "bonds_that_tie_it_to_the_surface_Å": {"Y27": [2.22, 2.22, 2.26, 2.27, 2.28, 2.32, 2.39, 2.46]}, "bader_charges_e": {"Y27": 2.43}, "gap_eV": {"r²SCAN+rVV10": 7.86, "HSE06-D3(BJ)": 9.2}, "band_edges_from_the_vacuum_eV": {"r²SCAN+rVV10": {"highest_filled": -9.48, "lowest_empty": -1.62}, "HSE06-D3(BJ)": {"highest_filled": -10.58, "lowest_empty": -1.39}}, "dipole_e_Å": 0.01, "positions_Å": "Y27 10.50 5.57 14.11; F57 12.57 6.51 14.15; F61 10.30 7.43 12.80; F67 8.23 6.51 14.16; F95 11.31 3.32 14.16; F101 11.38 5.33 11.98; F102 9.23 4.24 12.80; F124 10.25 7.39 15.37; F128 9.29 4.20 15.37"}, {"state": "the surface with 1 py on its Y atom", "formula": "Y₃₆C₅H₅NF₁₀₈", "bonded_neighbours_Å": {"Y27": "8 F at 2.26 to 2.47, N145 2.53"}, "bonds_that_tie_it_to_the_surface_Å": {"Y27": [2.26, 2.27, 2.3, 2.33, 2.34, 2.39, 2.44, 2.47]}, "ligands'_bonds_to_metal_atoms_Å": ["py: N145–Y27 2.53"], "rise_from_its_starting_place_Å": 0.15, "bader_charges_e": {"Y27": 2.41, "N145": -1.32, "sum over the ligands": 0.08}, "gap_eV": {"r²SCAN+rVV10": 4.9, "HSE06-D3(BJ)": 5.71}, "band_edges_from_the_vacuum_eV": {"r²SCAN+rVV10": {"highest_filled": -7.09, "lowest_empty": -2.19}, "HSE06-D3(BJ)": {"highest_filled": -7.5, "lowest_empty": -1.79}}, "dipole_e_Å": 0.65, "positions_Å": "Y27 10.51 5.56 14.27; F57 12.59 6.54 14.16; F61 10.31 7.41 12.84; F67 8.23 6.50 14.20; F95 11.31 3.30 14.21; F101 11.39 5.32 12.01; F102 9.25 4.23 12.82; F124 10.22 7.49 15.40; F128 9.13 4.13 15.36; N145 11.43 5.21 16.59; C146 11.42 4.00 17.18; C147 12.09 3.74 18.36; C148 12.82 4.75 18.96; C149 12.83 6.00 18.36; C150 12.11 6.19 17.19; H151 10.85 3.23 16.69; H152 12.05 2.74 18.79; H153 13.38 4.57 19.87; H154 13.38 6.83 18.79; H155 12.08 7.15 16.71"}, {"state": "pyridine", "formula": "C₅H₅N", "bader_charges_e": {"N1": -1.24}}, {"state": "the surface without its Y atom and 3 F", "formula": "Y₃₅F₁₀₅", "other_starts_relaxed_by_dft_lie_higher_by_eV": [0.08, 0.15], "bonded_neighbours_Å": {"F100": "Y27 2.15, Y29 2.22", "F60": "Y11 2.14, Y12 2.28", "F99": "Y12 2.16, Y26 2.18", "F124": "Y11 2.20, Y30 2.24", "F93": "Y25 2.17, Y27 2.21", "Y27": "F100 2.15, F96 2.20, F93 2.21, F103 2.22, F107 2.28, F125 2.28, F102 2.41", "Y11": "F60 2.14, F124 2.20, F70 2.23, F121 2.24, F64 2.25, F66 2.28, F57 2.48", "F56": "Y8 2.17, Y34 2.24"}, "gap_eV": {"r²SCAN+rVV10": 7.24, "HSE06-D3(BJ)": 8.47}, "dipole_e_Å": 0.33, "positions_Å": "Y11 9.01 8.77 13.99; Y27 9.16 2.35 14.03; F56 13.67 7.05 15.16; F60 10.40 7.58 12.88; F93 11.24 2.96 14.44; F99 11.41 5.34 11.85; F100 9.31 4.11 12.81; F124 8.19 6.81 14.54"}, {"state": "YF₃(py)", "formula": "YC₅H₅NF₃", "bonded_neighbours_Å": {"Y1": "F3 2.01, F2 2.01, F4 2.03, N5 2.44"}, "bader_charges_e": {"Y1": 2.29, "F2": -0.79, "F3": -0.79, "F4": -0.79, "N5": -1.36}, "homo_lumo_gap_eV": {"r²SCAN+rVV10": 4.97, "HSE06-D3(BJ)": 5.76}, "positions_Å": "Y1 8.40 7.30 10.28; F2 9.48 6.23 8.97; F3 6.54 6.63 10.66; F4 9.36 8.33 11.74; N5 8.01 9.38 9.07; C6 7.39 9.45 7.88; C7 7.19 10.65 7.22; C8 7.64 11.82 7.81; C9 8.27 11.75 9.04; C10 8.44 10.52 9.64; H11 7.06 8.51 7.46; H12 6.69 10.65 6.26; H13 7.49 12.77 7.32; H14 8.63 12.64 9.54; H15 8.93 10.40 10.60"}, {"state": "YF₃", "formula": "YF₃", "bonded_neighbours_Å": {"Y1": "F2 1.99, F4 1.99, F3 1.99"}, "bader_charges_e": {"Y1": 2.32, "F4": -0.77}}]}, "run_times": ["r²SCAN+rVV10 relaxation in our DFT code, with the learned potential PET-MAD choosing the steps, 8 runs (140 to 155 atoms): 48 to 156 s each on 16 vCPUs (AMD EPYC, Intel Xeon).", "r²SCAN+rVV10 single point in our DFT code, with a search for lower electronic states, 8 runs (140 to 155 atoms): 97 to 302 s each on 16 vCPUs (AMD EPYC).", "search for low forms with the learned potential PET-MAD and D3(BJ), 5 runs (140 to 155 atoms): 1,652 to 5,103 s each on 16 vCPUs (AMD EPYC, Intel Xeon).", "search for low forms with the learned potential PET-MAD and D3(BJ) (144 atoms): 2,673 s on 32 vCPUs (AMD EPYC).", "rev-vdW-DF2 single point in our DFT code, with a search for lower electronic states, 4 runs (140 to 155 atoms): 47 to 98 s each on 16 vCPUs (AMD EPYC).", "RPBE single point in our DFT code, with a search for lower electronic states, 4 runs (140 to 155 atoms): 35 to 96 s each on 16 vCPUs (AMD EPYC, AMD EPYC 9755).", "HSE06-D3(BJ) single point in our DFT code, with a search for lower electronic states, 2 runs (140 to 144 atoms): 19 to 22 s each on one H200.", "ωB97M-V single point in our DFT code, with a search for lower electronic states, 2 runs (140 to 144 atoms): 54 s each on one H200.", "HSE06-D3(BJ) single point in our DFT code, with a search for lower electronic states, 2 runs (140 to 155 atoms): 21 to 24 s each on one H100.", "ωB97M-V single point in our DFT code, with a search for lower electronic states, 2 runs (140 to 155 atoms): 56 to 85 s each on one H100.", "search for a molecule's low forms with the learned potential OrbMol-v2, 3 runs (4 to 15 atoms): 13 to 49 s each on 8 vCPUs (AMD EPYC, Intel Xeon).", "r²SCAN+rVV10 relaxation of a molecule in our DFT code, with the learned potential OrbMol-v2 choosing the steps, 3 runs (4 to 15 atoms): 16 to 208 s each on 16 vCPUs (AMD EPYC, Intel Xeon).", "r²SCAN+rVV10 single point of a molecule in our DFT code, with a search for lower electronic states, 2 runs (4 to 11 atoms): 41 to 74 s each on 8 vCPUs (AMD EPYC).", "rev-vdW-DF2 single point of a molecule in our DFT code, with a search for lower electronic states, 2 runs (4 to 11 atoms): 20 to 30 s each on 8 vCPUs (AMD EPYC).", "RPBE single point of a molecule in our DFT code, with a search for lower electronic states, 2 runs (4 to 11 atoms): 12 to 16 s each on 8 vCPUs (AMD EPYC).", "HSE06-D3(BJ) single point of a molecule in our DFT code, with a search for lower electronic states, 2 runs (4 to 11 atoms): 25 to 37 s each on 8 vCPUs (AMD EPYC).", "ωB97M-V single point of a molecule in our DFT code, with a search for lower electronic states, 2 runs (4 to 11 atoms): 92 to 103 s each on 8 vCPUs (AMD EPYC).", "r²SCAN+rVV10 single point of a molecule in our DFT code, with a search for lower electronic states (15 atoms): 128 s on 16 vCPUs (Intel Xeon Platinum 8488C).", "rev-vdW-DF2 single point of a molecule in our DFT code, with a search for lower electronic states (15 atoms): 74 s on 16 vCPUs (Intel Xeon).", "RPBE single point of a molecule in our DFT code, with a search for lower electronic states (15 atoms): 21 s on 16 vCPUs (AMD EPYC).", "HSE06-D3(BJ) single point of a molecule in our DFT code, with a search for lower electronic states (15 atoms): 10 s on one H100.", "ωB97M-V single point of a molecule in our DFT code, with a search for lower electronic states (15 atoms): 20 s on one H100.", "r²SCAN+rVV10 single point of the bulk crystal in our DFT code, with a search for lower electronic states (16 atoms): 11 s on 16 vCPUs (AMD EPYC).", "rev-vdW-DF2 single point of the bulk crystal in our DFT code, with a search for lower electronic states (16 atoms): 7 s on 16 vCPUs (AMD EPYC).", "RPBE single point of the bulk crystal in our DFT code, with a search for lower electronic states (16 atoms): 6 s on 16 vCPUs (AMD EPYC).", "HSE06-D3(BJ) single point of the bulk crystal in our DFT code, with a search for lower electronic states (16 atoms): 19 s on one H100.", "ωB97M-V single point of the bulk crystal in our DFT code, with a search for lower electronic states (16 atoms): 21 s on one H100."]}